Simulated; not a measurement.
{"formula": "Tl2B4O7", "space_group": "P-1", "property": "refractive index and optical absorption", "method": {"name": "r²SCAN by independent particles, moved to HSE06's gap, without excitons, local fields, phonons or spin–orbit coupling", "program": "dft", "known_error": "In our tests on 54 crystals with direct gaps over 1.2 eV, it missed the refractive index measured below the gap by 3% on average, while Abbe numbers were about a quarter too high, and absorption near the edge was often only half the measured."}, "notes": ["If p, d or f levels of Tl form a band edge, spin–orbit coupling mixes them, which can brighten a weak or forbidden transition, though not one that parity forbids.", "The onsets share the error of HSE06's gap. In our tests on 56 compounds of Tl, Pb or Bi, HSE06 without spin–orbit coupling missed the measured gap by 0.5 eV on average, and was usually too wide.", "Coordinates of k are in the reciprocal axes of the conventional cell.", "The remaining notes are on the crystal's structure and ground state.", "The gap in r²SCAN is typically 20 to 30% too narrow, by our tests.", "With spin–orbit coupling a gap in r²SCAN is usually too narrow, so it needn't be nearer the real one than the gap without."], "caution": "Some of these results are doubtful; see the notes after them.", "structure": {"cell": {"a": 6.763, "b": 13.257, "c": 13.408, "alpha": 119.16, "beta": 91.88, "gamma": 91.36}, "sites": [["Tl", "2i", 0.0246, 0.103, 0.4476], ["Tl", "2i", 0.1176, 0.041, 0.9112], ["Tl", "2i", 0.219, 0.4793, 0.0594], ["Tl", "2i", 0.3066, 0.5578, 0.4332], ["Tl", "2i", 0.398, 0.8325, 0.3872], ["Tl", "2i", 0.4489, 0.2311, 0.1339], ["B", "2i", 0.0428, 0.71, 0.7851], ["B", "2i", 0.0853, 0.3134, 0.3989], ["B", "2i", 0.0866, 0.3324, 0.7334], ["B", "2i", 0.0959, 0.7587, 0.1674], ["B", "2i", 0.1665, 0.4187, 0.6109], ["B", "2i", 0.1704, 0.7079, 0.9647], ["B", "2i", 0.2131, 0.1571, 0.7301], ["B", "2i", 0.2476, 0.7919, 0.6849], ["B", "2i", 0.2624, 0.5237, 0.8111], ["B", "2i", 0.3573, 0.867, 0.1295], ["B", "2i", 0.4002, 0.1818, 0.3563], ["B", "2i", 0.404, 0.9877, 0.7176], ["O", "2i", 0.0171, 0.6938, 0.8773], ["O", "2i", 0.05, 0.346, 0.6312], ["O", "2i", 0.0708, 0.1583, 0.8004], ["O", "2i", 0.0836, 0.678, 0.0448], ["O", "2i", 0.0926, 0.3424, 0.3066], ["O", "2i", 0.0941, 0.7004, 0.2348], ["O", "2i", 0.1151, 0.718, 0.5876], ["O", "2i", 0.1688, 0.4436, 0.8302], ["O", "2i", 0.1672, 0.4137, 0.5069], ["O", "2i", 0.1964, 0.7806, 0.7859], ["O", "2i", 0.2085, 0.2131, 0.373], ["O", "2i", 0.236, 0.2439, 0.7036], ["O", "2i", 0.2365, 0.9135, 0.7131], ["O", "2i", 0.2697, 0.8238, 0.0215], ["O", "2i", 0.2831, 0.8305, 0.2007], ["O", "2i", 0.2858, 0.5042, 0.7003], ["O", "2i", 0.3325, 0.6267, 0.9008], ["O", "2i", 0.3386, 0.068, 0.6785], ["O", "2i", 0.4395, 0.0799, 0.354], ["O", "2i", 0.4546, 0.7534, 0.6584], ["O", "2i", 0.4847, 0.0554, 0.8388]], "relaxed_in": "r²SCAN", "starting_structure": "a measured one from the Crystallography Open Database"}, "values": {"refractive_index_at_long_wavelengths": 1.84, "electronic_permittivity": 3.37, "refractive_index_at_589_nm": 1.88, "refractive_index_at_589_nm_by_polarisation": {"at 43° from b": 1.85, "at 39° from c": 1.87, "at 48° from b": 1.92}, "birefringence_at_long_wavelengths": 0.07, "birefringence_at_589_nm": 0.075, "abbe_number": 27, "onset_of_direct_absorption_at_1_per_μm_eV": 4.39, "onset_above_band_gap_eV": 0.19, "onset_of_direct_absorption_at_10_per_μm_eV": 4.62, "direct_absorption_at_589_nm_per_μm": 0, "efficiency_of_an_ideal_solar_cell_0.5_μm_thick_by_direct_absorption_percent": 0.0}, "ground_state": {"method": "r²SCAN", "program": "dft", "energy_above_hull_meV_per_atom": 0, "magnetic_order": "none"}, "notes_on_the_results": {"notes": ["Every transition is moved up by 0.60 eV, which makes the least direct gap 4.28 eV, as in HSE06. The band gap in HSE06 is 4.20 eV, and without phonons nothing is absorbed between the two.", "The transition across r²SCAN's least direct gap, at a point near k = (−0.06, 0.29, 0.1), is forbidden or nearly so: its Kane energy 2|p|²/m is under 0.01 eV. The first transition at that point whose mean Kane energy is 1 eV or more lies 1.10 eV higher.", "The polarisations' onsets lie close together: their spread, from where one reaches 1 per μm to where all do, is 0.07 eV.", "Up to 11 eV, the mean ε₂, smoothed by 0.1 eV, has a peak of 3.2 at 6.2 eV.", "Spin–orbit coupling, which is left out, narrows the least direct gap by 0.19 eV, and may move the onsets by as much.", "The remaining notes are on the crystal's structure and ground state.", "The ground state's band edges weren't searched for again with spin–orbit coupling, so its gap with that may be too wide."]}, "run_times": {"this_property": ["HSE06 single point with band energies (78 atoms, 8 k-points, bands at 6 k-points): 2.2 min on 32 vCPUs (Intel Xeon).", "r²SCAN single point with independent-particle optics (78 atoms, 16 k-points, 466 bands, k·p interpolation between the k-points): 3.1 min on 16 vCPUs (Intel Xeon).", "r²SCAN single point with independent-particle optics (78 atoms, 16 k-points, 1 k-point for the optics, 131 empty bands): 1.8 min on 16 vCPUs (Intel Xeon).", "Together these used 2.5 vCPU-hours."]}}